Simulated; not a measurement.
{"formula": "AgF", "space_group": "Fm-3m", "property": "relaxed structure and ground state", "method": {"name": "PBE+D3", "program": "dft", "in_general": "The crystal is relaxed with density functional theory in a plane-wave PAW code, using PBE+D3, with spin. That is PBE, a GGA functional, with the D3(BJ) correction for dispersion forces. DFT starts from a learned potential's guess (PET-MAD or PET-OMat) where that lies near the starting structure, and from the starting structure too where the guess goes far. A few collinear magnetic orders are tried wherever a moment survives, and the relaxation keeps the starting symmetry unless such an order lowers it. All this is at 0 K, for perfectly ordered crystals, without zero-point energy, spin–orbit coupling or a Hubbard U."}, "structure": {"cell": {"a": 4.96}, "sites": [["Ag", "4a", 0, 0, 0], ["F", "4b", 0.5, 0.5, 0.5]], "relaxed_in": "PBE+D3", "starting_structure": "a measured one from the Crystallography Open Database", "before_relaxation": {"space_group": "Fm-3m", "cell": {"a": 4.92}, "sites": [["Ag", "4a", 0, 0, 0], ["F", "4b", 0.5, 0.5, 0.5]]}}, "values": {"volume_Å3_per_atom": 15.26, "density_g_per_cm3": 6.9, "formation_energy_eV_per_atom": -0.873, "band_gap_eV": 0.0, "magnetic_order": "none"}, "measured": ["Measured at an unlisted temperature: a = 4.920 Å (Wyckoff, Crystal Structures, volume 1, 1963; COD 9008598). The relaxed volume is 2.5% larger."], "notes_on_the_results": {"notes": ["Relaxed AgF: space group Fm-3m, 2 atoms in the primitive cell, 15.26 Å³ per atom, 6.90 g/cm³", "Neighbours: Ag has 6 F at 2.48 Å [AgF₆ octahedron]. F has 6 Ag at 2.48 Å. The shortest Ag–Ag distance is 3.51 Å.", "Formation energy: −0.873 eV per atom, from fcc Ag (space group Fm-3m) and F₂ molecules.", "Magnetism: no moments. No lower state came from starting with parallel or opposed spins.", "Band gap (PBE+D3): none, as the valence and conduction bands overlap, by at least 0.42 eV. The density of states at the Fermi level, averaged over about 0.1 eV, is 0.21 per eV per atom."]}, "run_times": {"this_calculation": ["PBE+D3 single point, 6 runs: from 2 s (2 atoms, 8×8×8 k-mesh, spin-polarised, light settings) to 17 s (4 atoms, 256 k-points, spin-polarised, light settings) on 4 vCPUs (Intel Xeon), summing to 31 s.", "PBE+D3 relaxation, 3 runs (2 atoms): from 3 s (14×14×14 k-mesh, 3 steps) to 13 s (14×14×14 k-mesh, 4 steps) on 4 vCPUs (Intel Xeon), summing to 22 s.", "PBE+D3 single point with band energies, 3 runs (2 atoms, 11×11×11 k-mesh): from 3 s (bands at 16 k-points) to 8 s (bands at 232 k-points) on 4 vCPUs (Intel Xeon), summing to 15 s.", "s-dftd3, D3 dispersion energies at several volumes (2 atoms): 1 s on 4 vCPUs (AMD EPYC).", "Together these used 4.6 vCPU-minutes."]}}